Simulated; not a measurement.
{"formula": "Ni2MnSnO6", "space_group": "R3", "property": "electronic permittivity and Born charges", "method": {"name": "HSE06 perturbation theory, with the ions held, on the structure from r²SCAN+U (U = 2.4 eV on Ni and 1.7 eV on Mn), in its magnetic order", "program": "dft", "known_error": "In our tests of HSE06 on 15 magnetic insulators, beside four in which it gave no value or didn't finish, the electronic permittivity was typically 6% from the measured one, and no crystal's mean error was much over 10%, except in two compounds of Eu, whose values were 20 and 51% too high."}, "notes": ["The indices and the reflectance, at normal incidence, hold well below the gap and above the vibrations, and the polarisability is by Clausius and Mossotti's relation. A single permittivity is a mean over directions, and the single index and the reflectance follow from the mean electronic permittivity. The principal indices are listed lowest first, and the birefringence is their spread.", "Tensors have x along a and y in the plane of a and b, and a Born tensor is that of the atom at its site's listed position, with a row for each direction of the field. An element's sites are numbered in the structure's order.", "The structure's stability wasn't tested in HSE06.", "The values leave out spin–orbit coupling.", "The remaining notes are on the crystal's structure and ground state.", "In our tests on oxides, the gap in r²SCAN with a U missed measured ones by 0.5 eV on average, and was about as often too wide as too narrow.", "r²SCAN+U can choose the wrong magnetic order, or give one to a crystal that really has none."], "caution": "Some of these results are doubtful; see the notes after them.", "structure": {"cell": {"a": 5.086, "c": 13.675}, "sites": [["Ni", "3a", 0, 0, 0], ["Ni", "3a", 0, 0, 0.4973], ["Mn", "3a", 0, 0, 0.699], ["Sn", "3a", 0, 0, 0.204], ["O", "9b", 0.0331, 0.6931, 0.7674], ["O", "9b", 0.0436, 0.3721, 0.2722]], "relaxed_in": "r²SCAN+U (U = 2.4 eV on Ni and 1.7 eV on Mn)", "starting_structure": "a calculated one from the Alexandria database"}, "values": {"electronic_permittivity": 5.66, "refractive_index": 2.38, "principal_refractive_indices": [2.373, 2.373, 2.39], "birefringence": 0.017, "reflectance_below_the_gap": 0.167, "electronic_polarisability_Å3_per_formula_unit": 14.8, "electronic_permittivity_tensor": [[5.63, 0, 0], [0, 5.63, 0], [0, 0, 5.71]], "born_charges_e": [{"site": "Ni1", "mean": 1.99, "tensor": [[2.25, 0.05, 0], [-0.05, 2.25, 0], [0, 0, 1.46]]}, {"site": "Ni2", "mean": 1.98, "tensor": [[1.8, -0.1, 0], [0.1, 1.8, 0], [0, 0, 2.32]]}, {"site": "Mn", "mean": 4.37, "tensor": [[4.29, -0.53, 0], [0.53, 4.29, 0], [0, 0, 4.52]]}, {"site": "Sn", "mean": 4.98, "tensor": [[4.83, 1.0, 0], [-1.0, 4.83, 0], [0, 0, 5.28]]}, {"site": "O1", "mean": -2.23, "tensor": [[-2.27, 0.48, -0.52], [0.67, -2.2, 0.88], [-0.56, 0.95, -2.21]]}, {"site": "O2", "mean": -2.21, "tensor": [[-1.75, -0.37, 0.05], [-0.28, -2.56, -0.81], [0.2, -0.86, -2.32]]}]}, "ground_state": {"method": "r²SCAN+U", "program": "dft", "energy_above_hull_meV_per_atom": 64, "magnetic_order": "ferrimagnetic"}, "notes_on_the_results": {"notes": ["Where the gap without exact exchange is narrow or closed, as it is here, HSE06's electronic permittivity can be far off."]}, "run_times": {"this_property": ["HSE06 single point (10 atoms, 50 k-points, spin-polarised): 9 s on 16 vCPUs (AMD EPYC).", "HSE06 DFPT permittivity and Born charges with their ground state (10 atoms, 50 k-points, further k-points of its own for the field's response, spin-polarised): 3.1 min on 16 vCPUs (Intel Xeon).", "Together these used 53 vCPU-minutes."]}}